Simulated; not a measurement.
{"material": "amorphous Ti₀.₉Si₀.₁O₂ on Si₃Ge", "family": "amorphous insulators on silicon, germanium and other cubic channels", "design": {"channel": "Si3Ge", "host": "Ti", "guest": "Si", "share": 0.1, "nitrogen": 0}, "what": "one periodic stack of amorphous Ti₀.₉Si₀.₁O₂ and Si₃Ge(001), with two interfaces", "formula": "Ti36Ge24O96Si68", "method": "A stack is periodic, with two abrupt interfaces on Si₃Ge(001), and has no native oxide, interlayer, hydrogen or fixed charge. The insulator has just enough extra anions to take the electrons of the faces' cut bonds. The channel is an unstrained, ordered cell of eight atoms, and not a random alloy. The insulator was melted and quenched between the faces by the learned potential PET-MAD, with every mass set to 25 u, under restraints that keep the channel whole, its back bonds free of anions, the anions apart and the film unpolarised. Then r²SCAN relaxed it for up to about eight steps at one k-point, with the channel's inner planes held, and lined up the two sides by the potentials at their atoms. The insulator's edges are medians over 6 cells of the glass alone, which PET-MAD quenched and r²SCAN relaxed. They are from PBE0 with 1/ε∞ of exact exchange, in one snapshot of PET-MAD's zero-point and 300 K vibrations. The channel's edges are HSE06's at r²SCAN's lattice, with the valence edge raised as spin–orbit coupling raises r²SCAN's. The code is our DFT code, but for the channel's lattice and spin–orbit shift and the glass's ε∞, which are VASP's.", "check_against_measurements": {"summary": "This method failed its check, against internal photoemission from one group on 12 channels and photoemission from seven groups on silicon. Between channels, a change in the insulator's conduction edge over the channel's valence edge was 0.68 eV off (root mean square), where 0.5 was allowed and predicting no change gives 0.70. A change of insulator was 0.69 eV off for electrons, against 0.64, and 0.87 for holes, against 0.92. Without silica, both were about twice as far off as predicting no change. Against internal photoemission, the conduction edges of insulators other than silica lay 0.5 eV too low on silicon, on average, and 0.5 eV too high on germanium. Barriers for holes were 0.7 eV too high on average, and Al₂O₃'s and HfO₂'s on silicon 0.9 to 2.3 eV too high. Nine of the alloy channels weren't compared, SiGe among them. The channel's gap, which the barrier for electrons subtracts, is unchecked, as are the density, the permittivity and the bonds.", "properties": {}}, "caveats": ["The potential feels no long-range field, and it sets where the ions near the interface end up, and so the interface's dipole. Melting eight pairs again in r²SCAN moved their mean barriers by up to 0.7 eV, and the standard errors leave that out.", "A stack has a gap if r²SCAN gives it over 0.3 eV at its one k-point. The others are averaged in, and the mean is unsound if they are the majority.", "By our own rule, a cell is partly crystallised if its cations' strongest Bragg peak is over half a perfect crystal's. Glassy ones have 0.15 to 0.4 of it, and some lie between.", "The hybrid's gaps of these glasses can miss those of real films by about 2 eV either way. Silica's is 9.9 eV against a measured 8.9 (Afanas'ev and Stesmans, 2000)."], "against_photoemission": "This very pair wasn't compared. In the check's TiO₂ on Si, the barrier for holes is 1.13 eV above one group's measured value. This design may miss by another amount.", "this_stack": {"electron_barrier_ev": 0.777, "hole_barrier_ev": 3.309, "r2scan_gap_at_one_k_point_ev": 0.639}, "mean_of_all_stacks": {"electron_barrier_ev": 0.459, "hole_barrier_ev": 3.626, "percent_with_a_gap": 50.0}, "partly_crystallised": false, "strongest_bragg_peak_of_the_cations": 0.21, "mean_atom_of_the_channel_faces": {"bonds_to_insulator_anions": 2.0, "bonds_to_insulator_cations": 0.0, "bonds_along_the_face": 0.0, "share_with_under_four_bonds": 0.0}, "largest_force_left_ev_angstrom": 0.146, "quench_ps": 14.7, "structure_from_learned_potential": {"lattice_angstrom": [[10.99, 0.0, 0.0], [0.0, 10.99, 0.0], [0.0, 0.0, 31.89]], "sites_fractional": [["Si", 0.974, 0.9682, 0.4373], ["Si", 0.2754, 0.258, 0.4286], ["Si", 0.0151, 0.5194, 0.4304], ["Si", 0.2311, 0.7127, 0.4352], ["Si", 0.5241, 0.0311, 0.4288], ["Si", 0.736, 0.2255, 0.4357], ["Si", 0.4642, 0.4724, 0.4285], ["Si", 0.7654, 0.7651, 0.4323], ["Ge", 0.1201, 0.3665, 0.3908], ["Si", 0.3862, 0.131, 0.3836], ["Ge", 0.1255, 0.8681, 0.3939], ["Si", 0.3683, 0.6201, 0.3871], ["Ge", 0.6258, 0.3699, 0.3916], ["Si", 0.8778, 0.1194, 0.3925], ["Ge", 0.622, 0.8723, 0.3901], ["Si", 0.8773, 0.6298, 0.3883], ["Si", 0.9961, 0.2445, 0.3466], ["Ge", 0.2498, 0.998, 0.3467], ["Si", 0.002, 0.7522, 0.3453], ["Ge", 0.244, 0.4948, 0.3442], ["Si", 0.506, 0.255, 0.3427], ["Ge", 0.7508, 0.9996, 0.3458], ["Si", 0.4965, 0.7477, 0.346], ["Ge", 0.7503, 0.5005, 0.3465], ["Si", 0.1236, 0.1264, 0.3015], ["Si", 0.3764, 0.3736, 0.3015], ["Si", 0.1236, 0.6264, 0.3015], ["Si", 0.3764, 0.8736, 0.3015], ["Si", 0.6236, 0.1264, 0.3015], ["Si", 0.8764, 0.3736, 0.3015], ["Si", 0.6236, 0.6264, 0.3015], ["Si", 0.8764, 0.8736, 0.3015], ["Si", 0.9986, 0.0014, 0.2594], ["Si", 0.2514, 0.2486, 0.2594], ["Si", 0.9986, 0.5014, 0.2594], ["Si", 0.2514, 0.7486, 0.2594], ["Si", 0.4986, 0.0014, 0.2594], ["Si", 0.7514, 0.2486, 0.2594], ["Si", 0.4986, 0.5014, 0.2594], ["Si", 0.7514, 0.7486, 0.2594], ["Ge", 0.1236, 0.3736, 0.2163], ["Si", 0.3764, 0.1264, 0.2163], ["Ge", 0.1236, 0.8736, 0.2163], ["Si", 0.3764, 0.6264, 0.2163], ["Ge", 0.6236, 0.3736, 0.2163], ["Si", 0.8764, 0.1264, 0.2163], ["Ge", 0.6236, 0.8736, 0.2163], ["Si", 0.8764, 0.6264, 0.2163], ["Si", 0.9986, 0.2486, 0.1723], ["Ge", 0.2514, 0.0014, 0.1723], ["Si", 0.9986, 0.7486, 0.1723], ["Ge", 0.2514, 0.5014, 0.1723], ["Si", 0.4986, 0.2486, 0.1723], ["Ge", 0.7514, 0.0014, 0.1723], ["Si", 0.4986, 0.7486, 0.1723], ["Ge", 0.7514, 0.5014, 0.1723], ["Si", 0.1236, 0.1264, 0.1292], ["Si", 0.3764, 0.3736, 0.1292], ["Si", 0.1236, 0.6264, 0.1292], ["Si", 0.3764, 0.8736, 0.1292], ["Si", 0.6236, 0.1264, 0.1292], ["Si", 0.8764, 0.3736, 0.1292], ["Si", 0.6236, 0.6264, 0.1292], ["Si", 0.8764, 0.8736, 0.1292], ["Si", 0.9969, 0.0045, 0.0851], ["Si", 0.2486, 0.2504, 0.0856], ["Si", 0.9994, 0.5039, 0.0888], ["Si", 0.2564, 0.7461, 0.0864], ["Si", 0.5012, 0.995, 0.0868], ["Si", 0.7506, 0.2467, 0.088], ["Si", 0.4932, 0.5013, 0.0875], ["Si", 0.7509, 0.7543, 0.0879], ["Ge", 0.1127, 0.3763, 0.0436], ["Si", 0.3793, 0.1218, 0.0456], ["Ge", 0.1225, 0.8663, 0.0456], ["Si", 0.3822, 0.6261, 0.0407], ["Ge", 0.6104, 0.3627, 0.0479], ["Si", 0.8761, 0.1377, 0.0411], ["Ge", 0.6233, 0.8663, 0.0416], ["Si", 0.8844, 0.6381, 0.0475], ["Si", 0.9461, 0.3097, 0.9996], ["Ge", 0.2387, 0.0062, 0.0037], ["Si", 0.0238, 0.7301, 0.9992], ["Ge", 0.2291, 0.5164, 0.0], ["Si", 0.5183, 0.2177, 0.0011], ["Ge", 0.735, 0.0165, 0.9999], ["Si", 0.54, 0.7093, 0.9968], ["Ge", 0.742, 0.5071, 0.0164], ["Ti", 0.3256, 0.3168, 0.9255], ["Ti", 0.2887, 0.8647, 0.7557], ["O", 0.8694, 0.8608, 0.8706], ["O", 0.4238, 0.6618, 0.6958], ["O", 0.3014, 0.8017, 0.5936], ["O", 0.3595, 0.0448, 0.87], ["Ti", 0.5916, 0.7918, 0.5888], ["Ti", 0.2961, 0.0488, 0.6914], ["O", 0.2321, 0.0346, 0.7418], ["Ti", 0.6258, 0.5596, 0.8404], ["Ti", 0.5109, 0.7537, 0.895], ["O", 0.9725, 0.8044, 0.9596], ["Ti", 0.4823, 0.5173, 0.6713], ["Si", 0.8515, 0.4014, 0.5033], ["O", 0.0906, 0.7707, 0.5376], ["O", 0.4333, 0.9705, 0.7829], ["O", 0.7537, 0.7615, 0.6912], ["O", 0.6306, 0.1236, 0.4475], ["O", 0.598, 0.18, 0.5951], ["Ti", 0.463, 0.2729, 0.7414], ["O", 0.517, 0.8077, 0.6407], ["O", 0.81, 0.1942, 0.6927], ["Ti", 0.7729, 0.3071, 0.7324], ["Ti", 0.6185, 0.5979, 0.5062], ["Ti", 0.7836, 0.034, 0.6856], ["O", 0.9993, 0.3198, 0.8454], ["O", 0.4956, 0.7642, 0.9527], ["O", 0.0835, 0.2998, 0.758], ["Ti", 0.5841, 0.9349, 0.7619], ["O", 0.8012, 0.9854, 0.6322], ["Ti", 0.8824, 0.9489, 0.7758], ["Ti", 0.881, 0.4124, 0.8218], ["O", 0.8912, 0.5574, 0.635], ["O", 0.0931, 0.023, 0.5825], ["O", 0.797, 0.2806, 0.4787], ["O", 0.2391, 0.1711, 0.4682], ["O", 0.3964, 0.3379, 0.8768], ["O", 0.57, 0.783, 0.7482], ["O", 0.3725, 0.0382, 0.6193], ["Ti", 0.074, 0.8684, 0.8316], ["O", 0.1432, 0.7955, 0.7373], ["Ti", 0.0719, 0.7716, 0.6811], ["O", 0.4144, 0.1613, 0.7044], ["O", 0.199, 0.3857, 0.6911], ["O", 0.7348, 0.485, 0.5148], ["O", 0.3669, 0.3681, 0.4438], ["Ti", 0.5907, 0.751, 0.6913], ["Si", 0.0834, 0.1643, 0.9441], ["O", 0.2846, 0.9522, 0.9536], ["O", 0.205, 0.2004, 0.9192], ["O", 0.9668, 0.8126, 0.6376], ["O", 0.2765, 0.5841, 0.5484], ["Si", 0.1846, 0.3968, 0.7415], ["O", 0.4667, 0.6218, 0.8616], ["O", 0.1963, 0.1793, 0.8228], ["O", 0.5508, 0.677, 0.5506], ["Ti", 0.2309, 0.9587, 0.6042], ["O", 0.1831, 0.6688, 0.6627], ["O", 0.738, 0.3825, 0.6094], ["O", 0.8417, 0.408, 0.9876], ["O", 0.001, 0.3199, 0.6319], ["O", 0.6269, 0.2527, 0.748], ["O", 0.2905, 0.7508, 0.4795], ["O", 0.1905, 0.1427, 0.6577], ["O", 0.6386, 0.9903, 0.7106], ["Ti", 0.1619, 0.2996, 0.644], ["O", 0.2712, 0.4555, 0.9507], ["O", 0.6332, 0.589, 0.6703], ["O", 0.7475, 0.4504, 0.8522], ["O", 0.724, 0.9352, 0.7972], ["Ti", 0.3851, 0.3822, 0.821], ["O", 0.0033, 0.2843, 0.9538], ["O", 0.8966, 0.906, 0.5608], ["O", 0.1039, 0.8955, 0.8877], ["Ti", 0.0482, 0.2109, 0.8051], ["O", 0.1207, 0.6292, 0.9836], ["O", 0.443, 0.2711, 0.9623], ["O", 0.6218, 0.1257, 0.9844], ["O", 0.3455, 0.7297, 0.7868], ["O", 0.1278, 0.7088, 0.8252], ["Ti", 0.0409, 0.6496, 0.7693], ["O", 0.6422, 0.6056, 0.9866], ["Ti", 0.4895, 0.071, 0.5798], ["Ti", 0.3221, 0.0572, 0.4998], ["Ti", 0.358, 0.4783, 0.583], ["Ti", 0.3335, 0.0817, 0.8158], ["O", 0.4841, 0.416, 0.7139], ["Ti", 0.8959, 0.4148, 0.6042], ["Ti", 0.9219, 0.9201, 0.9218], ["O", 0.7961, 0.4637, 0.715], ["O", 0.8657, 0.8679, 0.446], ["Ti", 0.7228, 0.8034, 0.8478], ["O", 0.9644, 0.6646, 0.7131], ["O", 0.1221, 0.6136, 0.4452], ["O", 0.1474, 0.5353, 0.7537], ["O", 0.4968, 0.426, 0.5525], ["O", 0.9447, 0.4671, 0.4712], ["O", 0.5672, 0.9344, 0.5629], ["O", 0.9845, 0.0423, 0.8071], ["Ti", 0.3026, 0.665, 0.835], ["O", 0.9005, 0.9712, 0.7203], ["O", 0.2743, 0.5057, 0.831], ["Ti", 0.2506, 0.7431, 0.5369], ["O", 0.921, 0.3828, 0.5473], ["O", 0.0236, 0.0017, 0.4839], ["O", 0.4782, 0.3871, 0.6308], ["O", 0.4322, 0.2118, 0.8004], ["O", 0.7032, 0.707, 0.4738], ["O", 0.6985, 0.677, 0.8104], ["Ti", 0.2674, 0.9326, 0.8979], ["Ti", 0.0425, 0.9331, 0.537], ["O", 0.5806, 0.8755, 0.8644], ["O", 0.409, 0.1423, 0.5366], ["O", 0.5076, 0.5423, 0.4703], ["O", 0.2472, 0.3644, 0.6001], ["O", 0.3824, 0.593, 0.6251], ["O", 0.5256, 0.4538, 0.8089], ["O", 0.9494, 0.8084, 0.7904], ["O", 0.7492, 0.7697, 0.6007], ["O", 0.3672, 0.8838, 0.7037], ["O", 0.9376, 0.5501, 0.7968], ["O", 0.122, 0.1138, 0.9906], ["O", 0.8539, 0.29, 0.7829], ["O", 0.9938, 0.0699, 0.9216], ["O", 0.249, 0.9439, 0.5333], ["Si", 0.8592, 0.8675, 0.6083], ["O", 0.215, 0.9302, 0.8134], ["Ti", 0.3305, 0.747, 0.654], ["O", 0.4371, 0.986, 0.4671], ["Ti", 0.5868, 0.3448, 0.5922], ["O", 0.6698, 0.6812, 0.8873], ["O", 0.3342, 0.7872, 0.883], ["Ti", 0.8195, 0.6016, 0.6836], ["O", 0.1956, 0.898, 0.6569], ["O", 0.7851, 0.9611, 0.9506], ["O", 0.313, 0.3627, 0.764]]}, "structure_after_r2scan": {"lattice_angstrom": [[10.99, 0.0, 0.0], [0.0, 10.99, 0.0], [0.0, 0.0, 31.89]], "sites_fractional": [["Si", 0.976, 0.9707, 0.4346], ["Si", 0.2776, 0.2616, 0.4266], ["Si", 0.0161, 0.5217, 0.4286], ["Si", 0.2307, 0.7138, 0.432], ["Si", 0.5244, 0.0339, 0.4268], ["Si", 0.7366, 0.2251, 0.434], ["Si", 0.466, 0.4737, 0.4265], ["Si", 0.7702, 0.7679, 0.4303], ["Ge", 0.1193, 0.3669, 0.3903], ["Si", 0.3866, 0.1331, 0.3825], ["Ge", 0.1266, 0.8703, 0.3926], ["Si", 0.3699, 0.6208, 0.3859], ["Ge", 0.628, 0.3715, 0.3915], ["Si", 0.8782, 0.1208, 0.3915], ["Ge", 0.6213, 0.8721, 0.3901], ["Si", 0.8787, 0.6311, 0.3871], ["Si", 0.9962, 0.245, 0.3456], ["Ge", 0.251, 0.9993, 0.3457], ["Si", 0.0029, 0.753, 0.3443], ["Ge", 0.2443, 0.4948, 0.3436], ["Si", 0.5078, 0.2567, 0.3421], ["Ge", 0.7506, 0.9999, 0.3453], ["Si", 0.4973, 0.7483, 0.3451], ["Ge", 0.7514, 0.5014, 0.3456], ["Si", 0.1236, 0.1264, 0.3015], ["Si", 0.3764, 0.3736, 0.3015], ["Si", 0.1236, 0.6264, 0.3015], ["Si", 0.3764, 0.8736, 0.3015], ["Si", 0.6236, 0.1264, 0.3015], ["Si", 0.8764, 0.3736, 0.3015], ["Si", 0.6236, 0.6264, 0.3015], ["Si", 0.8764, 0.8736, 0.3015], ["Si", 0.9986, 0.0014, 0.2594], ["Si", 0.2514, 0.2486, 0.2594], ["Si", 0.9986, 0.5014, 0.2594], ["Si", 0.2514, 0.7486, 0.2594], ["Si", 0.4986, 0.0014, 0.2594], ["Si", 0.7514, 0.2486, 0.2594], ["Si", 0.4986, 0.5014, 0.2594], ["Si", 0.7514, 0.7486, 0.2594], ["Ge", 0.1236, 0.3736, 0.2163], ["Si", 0.3764, 0.1264, 0.2163], ["Ge", 0.1236, 0.8736, 0.2163], ["Si", 0.3764, 0.6264, 0.2163], ["Ge", 0.6236, 0.3736, 0.2163], ["Si", 0.8764, 0.1264, 0.2163], ["Ge", 0.6236, 0.8736, 0.2163], ["Si", 0.8764, 0.6264, 0.2163], ["Si", 0.9986, 0.2486, 0.1723], ["Ge", 0.2514, 0.0014, 0.1723], ["Si", 0.9986, 0.7486, 0.1723], ["Ge", 0.2514, 0.5014, 0.1723], ["Si", 0.4986, 0.2486, 0.1723], ["Ge", 0.7514, 0.0014, 0.1723], ["Si", 0.4986, 0.7486, 0.1723], ["Ge", 0.7514, 0.5014, 0.1723], ["Si", 0.1236, 0.1264, 0.1292], ["Si", 0.3764, 0.3736, 0.1292], ["Si", 0.1236, 0.6264, 0.1292], ["Si", 0.3764, 0.8736, 0.1292], ["Si", 0.6236, 0.1264, 0.1292], ["Si", 0.8764, 0.3736, 0.1292], ["Si", 0.6236, 0.6264, 0.1292], ["Si", 0.8764, 0.8736, 0.1292], ["Si", 0.9971, 0.0051, 0.0851], ["Si", 0.2478, 0.2504, 0.0855], ["Si", 0.9996, 0.5043, 0.0884], ["Si", 0.2557, 0.7467, 0.0863], ["Si", 0.5013, 0.9949, 0.0866], ["Si", 0.7493, 0.2478, 0.0879], ["Si", 0.4933, 0.5008, 0.0873], ["Si", 0.7512, 0.7545, 0.0875], ["Ge", 0.1127, 0.3761, 0.0427], ["Si", 0.3803, 0.1232, 0.0452], ["Ge", 0.1218, 0.8669, 0.0449], ["Si", 0.3818, 0.6259, 0.0403], ["Ge", 0.6107, 0.364, 0.047], ["Si", 0.876, 0.1391, 0.041], ["Ge", 0.6236, 0.8668, 0.0405], ["Si", 0.8839, 0.6383, 0.0468], ["Si", 0.9462, 0.3087, 0.9994], ["Ge", 0.2419, 0.0053, 0.0039], ["Si", 0.023, 0.7305, 0.9986], ["Ge", 0.2281, 0.5185, 0.0001], ["Si", 0.5184, 0.2193, 0.0007], ["Ge", 0.7346, 0.0205, 0.0004], ["Si", 0.5399, 0.708, 0.9966], ["Ge", 0.743, 0.5071, 0.0157], ["Ti", 0.3272, 0.3223, 0.9251], ["Ti", 0.2957, 0.8737, 0.7499], ["O", 0.8666, 0.8679, 0.8693], ["O", 0.4262, 0.6632, 0.6914], ["O", 0.3087, 0.8032, 0.5884], ["O", 0.3611, 0.047, 0.8688], ["Ti", 0.5959, 0.795, 0.5844], ["Ti", 0.3077, 0.0538, 0.6855], ["O", 0.2322, 0.0364, 0.7333], ["Ti", 0.6329, 0.5665, 0.8379], ["Ti", 0.5136, 0.7543, 0.8941], ["O", 0.974, 0.8038, 0.9578], ["Ti", 0.4864, 0.5166, 0.6684], ["Si", 0.8529, 0.4007, 0.5009], ["O", 0.09, 0.7736, 0.5339], ["O", 0.4384, 0.9819, 0.7782], ["O", 0.7558, 0.7624, 0.6871], ["O", 0.6305, 0.1248, 0.4465], ["O", 0.6062, 0.1841, 0.5906], ["Ti", 0.4698, 0.276, 0.7399], ["O", 0.5215, 0.8097, 0.6365], ["O", 0.8149, 0.2073, 0.689], ["Ti", 0.7746, 0.3153, 0.7298], ["Ti", 0.6234, 0.5997, 0.5032], ["Ti", 0.7881, 0.0463, 0.6832], ["O", 0.0094, 0.3272, 0.8407], ["O", 0.4966, 0.7609, 0.9514], ["O", 0.092, 0.3054, 0.7535], ["Ti", 0.5898, 0.9424, 0.7582], ["O", 0.8023, 0.9922, 0.6301], ["Ti", 0.8842, 0.9564, 0.7737], ["Ti", 0.8911, 0.4204, 0.8176], ["O", 0.8971, 0.5622, 0.6313], ["O", 0.0979, 0.0252, 0.58], ["O", 0.8008, 0.2789, 0.477], ["O", 0.2393, 0.1756, 0.4667], ["O", 0.3953, 0.3473, 0.8751], ["O", 0.5745, 0.7912, 0.7431], ["O", 0.3829, 0.0379, 0.6157], ["Ti", 0.0837, 0.8771, 0.8261], ["O", 0.151, 0.7986, 0.7314], ["Ti", 0.0789, 0.7748, 0.6762], ["O", 0.4215, 0.1679, 0.7016], ["O", 0.2123, 0.3866, 0.6867], ["O", 0.7342, 0.4817, 0.5127], ["O", 0.3683, 0.371, 0.4427], ["Ti", 0.5916, 0.7509, 0.6868], ["Si", 0.0874, 0.1643, 0.9445], ["O", 0.2842, 0.9508, 0.9526], ["O", 0.2078, 0.205, 0.9192], ["O", 0.9698, 0.8205, 0.6344], ["O", 0.2785, 0.586, 0.5443], ["Si", 0.1947, 0.401, 0.7371], ["O", 0.4717, 0.6285, 0.8576], ["O", 0.2047, 0.1849, 0.818], ["O", 0.5553, 0.6749, 0.5488], ["Ti", 0.2379, 0.9622, 0.5992], ["O", 0.1859, 0.6684, 0.6566], ["O", 0.7416, 0.3888, 0.6077], ["O", 0.843, 0.4077, 0.9867], ["O", 0.0048, 0.3226, 0.6299], ["O", 0.6337, 0.2512, 0.747], ["O", 0.292, 0.755, 0.4763], ["O", 0.2004, 0.1447, 0.6505], ["O", 0.6442, 0.0054, 0.7084], ["Ti", 0.1669, 0.3018, 0.6399], ["O", 0.2706, 0.4577, 0.9501], ["O", 0.6359, 0.5892, 0.6655], ["O", 0.7583, 0.459, 0.8477], ["O", 0.7257, 0.9395, 0.795], ["Ti", 0.3908, 0.3886, 0.8196], ["O", 0.002, 0.2807, 0.9533], ["O", 0.8988, 0.9159, 0.5582], ["O", 0.1111, 0.897, 0.8819], ["Ti", 0.0561, 0.2177, 0.8008], ["O", 0.1199, 0.63, 0.9826], ["O", 0.4456, 0.2745, 0.9611], ["O", 0.6206, 0.1265, 0.9834], ["O", 0.3547, 0.7413, 0.7825], ["O", 0.1366, 0.7171, 0.8182], ["Ti", 0.0505, 0.6557, 0.7643], ["O", 0.6419, 0.6047, 0.9854], ["Ti", 0.497, 0.0742, 0.5758], ["Ti", 0.3217, 0.061, 0.4972], ["Ti", 0.3595, 0.4804, 0.5781], ["Ti", 0.3418, 0.0862, 0.8148], ["O", 0.498, 0.4187, 0.7117], ["Ti", 0.9002, 0.4176, 0.6016], ["Ti", 0.9199, 0.9223, 0.9218], ["O", 0.7973, 0.4724, 0.7127], ["O", 0.8687, 0.871, 0.445], ["Ti", 0.7218, 0.8111, 0.8471], ["O", 0.9703, 0.6704, 0.7088], ["O", 0.1238, 0.6144, 0.4441], ["O", 0.1556, 0.5402, 0.7476], ["O", 0.4974, 0.4248, 0.5494], ["O", 0.9446, 0.4697, 0.4694], ["O", 0.5701, 0.9365, 0.5579], ["O", 0.9893, 0.0498, 0.8041], ["Ti", 0.3114, 0.6737, 0.8304], ["O", 0.9023, 0.9824, 0.7183], ["O", 0.2807, 0.5156, 0.8255], ["Ti", 0.2502, 0.746, 0.5325], ["O", 0.923, 0.3827, 0.5451], ["O", 0.0298, 0.0058, 0.481], ["O", 0.4825, 0.386, 0.6282], ["O", 0.4389, 0.2186, 0.799], ["O", 0.7097, 0.7086, 0.4724], ["O", 0.699, 0.6863, 0.8077], ["Ti", 0.2699, 0.9337, 0.8973], ["Ti", 0.0452, 0.9365, 0.5336], ["O", 0.5806, 0.8812, 0.8649], ["O", 0.4107, 0.1449, 0.5342], ["O", 0.51, 0.5461, 0.4682], ["O", 0.249, 0.3662, 0.5955], ["O", 0.3887, 0.5942, 0.6204], ["O", 0.5324, 0.4578, 0.807], ["O", 0.9566, 0.8169, 0.786], ["O", 0.7535, 0.7763, 0.5973], ["O", 0.3782, 0.8919, 0.6991], ["O", 0.9462, 0.5573, 0.7918], ["O", 0.1271, 0.1143, 0.9905], ["O", 0.8622, 0.2985, 0.7786], ["O", 0.0049, 0.0648, 0.921], ["O", 0.249, 0.9449, 0.5307], ["Si", 0.8613, 0.876, 0.6055], ["O", 0.2225, 0.9409, 0.8066], ["Ti", 0.334, 0.7439, 0.6478], ["O", 0.4364, 0.989, 0.4654], ["Ti", 0.5913, 0.3485, 0.5894], ["O", 0.6738, 0.6841, 0.8852], ["O", 0.3383, 0.7903, 0.8803], ["Ti", 0.8248, 0.6066, 0.68], ["O", 0.2046, 0.8964, 0.6517], ["O", 0.787, 0.9669, 0.9504], ["O", 0.3213, 0.368, 0.7607]]}, "definitions": "The barrier for holes is the channel's valence edge less the insulator's, and that for electrons is the insulator's conduction edge less the channel's. By our own rule, the glass's valence edge passes over one filled level for every 20 anions, which in oxides usually puts it 0.2 to 0.7 eV under the highest, and with nitrogen can put it further. Its conduction edge passes over up to as many empty levels that are spread over fewer than ten atoms.", "run_times": ["r²SCAN and HSE06 on the channel's crystal in our DFT code (8 atoms): 120 s on 16 vCPUs (Intel Xeon).", "melt, quench and vibrations of the glass with PET-MAD, 6 runs (108 atoms): 3,238 to 3,544 s each on 4 vCPUs (AMD EPYC).", "r²SCAN relaxation of the glass in our DFT code, 6 runs (108 atoms): 211 to 749 s each on 16 vCPUs (AMD EPYC, Intel Xeon).", "levels of the glass in our DFT code, once with HSE06 and twice with dielectric-dependent PBE0, 6 runs (108 atoms): 334 to 877 s each on 16 vCPUs (AMD EPYC, Intel Xeon).", "melt and quench of the insulator on the channel with PET-MAD, 10 runs (224 atoms): 777 to 1,998 s each on 16 vCPUs (AMD EPYC, Intel Xeon).", "r²SCAN relaxation of the stack in our DFT code, 10 runs (224 atoms): 154 to 647 s each on 16 vCPUs (AMD EPYC, Intel Xeon)."]}